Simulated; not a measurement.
{"material": "amorphous Al₄₀Hf₃₈La₂₂ oxide", "nominal_atomic_percent": {"Al": 14.87, "Hf": 14.13, "La": 8.18, "O": 62.83}, "how_its_cells_were_made": "The learned potential PET-MAD-S 1.6 cooled 6 melts of about 100 atoms (starting temperature 3800 to 4400 K) at 84 to 97 K/ps, with its pressure corrected to DFT's, to 45% of their starting temperature, and then to 300 K in a few ps. VASP, in r²SCAN+rVV10 without spin, then relaxed each glass's atoms and volume at 0 K. Springs kept the hot anions from pairing. So fast a quench leaves more disorder than a real glass has, and the composition may really crystallise or unmix.", "cell": "Number 1 of 6. One cell's values scatter about the glass's.", "atoms_in_the_cell": {"Al": 14, "Hf": 14, "La": 8, "O": 61}, "structure": {"method": "A learned potential's quench, last relaxed in r²SCAN+rVV10 by our DFT code.", "cubic_cell_side_angstrom": 10.738, "positions_angstrom": {"Al": [[4.23, 2.96, 0.21], [2.79, 5.52, 6.78], [2.31, 4.82, 4.21], [3.62, 7.65, 8.33], [9.57, 0.09, 8.17], [3.17, 9.17, 2.6], [1.9, 0.64, 0.56], [4.95, 4.41, 4.49], [0.93, 7.82, 9.87], [2.77, 1.94, 8.83], [2.0, 10.23, 8.21], [1.98, 3.59, 1.74], [8.82, 8.6, 10.42], [0.13, 5.07, 6.02]], "Hf": [[6.96, 2.56, 1.68], [0.73, 6.95, 1.82], [1.16, 8.56, 5.14], [6.78, 9.56, 2.58], [4.04, 10.25, 6.07], [9.9, 2.33, 10.63], [4.94, 7.31, 4.81], [9.49, 7.41, 7.76], [8.53, 5.24, 0.55], [6.68, 9.62, 7.42], [1.34, 4.86, 9.38], [6.59, 6.77, 9.27], [10.02, 3.74, 3.34], [7.61, 5.04, 6.52]], "La": [[5.04, 10.05, 10.24], [8.7, 7.31, 4.01], [4.3, 6.07, 1.12], [6.67, 2.5, 8.71], [7.55, 1.29, 5.07], [1.2, 1.57, 5.71], [4.22, 1.48, 2.97], [10.19, 10.63, 2.52]], "O": [[7.6, 3.12, 6.54], [9.63, 9.19, 8.92], [7.48, 7.37, 7.2], [5.27, 3.89, 1.3], [1.29, 4.49, 7.3], [0.49, 0.29, 7.72], [2.94, 5.93, 8.51], [2.67, 7.67, 1.94], [3.19, 0.74, 4.78], [10.56, 8.38, 0.43], [9.37, 5.16, 4.8], [1.32, 2.77, 9.39], [1.52, 6.44, 0.05], [6.38, 0.31, 8.84], [10.22, 4.45, 10.37], [5.73, 0.59, 6.38], [8.39, 10.51, 6.88], [1.27, 5.17, 2.67], [2.1, 10.43, 2.03], [3.54, 4.34, 5.64], [4.22, 2.82, 9.19], [1.57, 6.2, 5.4], [8.71, 1.51, 1.36], [6.58, 0.83, 2.9], [5.85, 3.05, 3.88], [6.66, 6.06, 0.39], [9.05, 1.53, 9.01], [7.83, 3.4, 10.64], [9.68, 1.98, 4.13], [9.48, 5.43, 7.21], [0.33, 2.92, 1.78], [10.17, 7.96, 5.98], [4.56, 9.26, 7.96], [4.73, 7.38, 9.76], [4.75, 9.69, 2.02], [2.23, 9.29, 6.68], [5.51, 1.57, 0.47], [7.06, 8.75, 9.37], [0.19, 8.16, 3.35], [2.83, 4.34, 0.32], [9.51, 6.28, 1.98], [5.72, 9.0, 5.59], [2.86, 2.04, 1.04], [3.98, 6.99, 6.6], [6.34, 7.7, 3.29], [2.26, 8.68, 9.15], [6.16, 5.6, 5.18], [2.92, 3.4, 3.24], [8.67, 6.85, 9.82], [2.95, 0.93, 7.38], [4.02, 5.78, 3.64], [8.25, 4.08, 2.35], [8.32, 9.7, 3.84], [6.63, 5.02, 8.24], [3.31, 8.72, 4.35], [2.71, 0.36, 9.76], [0.59, 10.38, 4.64], [7.98, 9.26, 1.08], [0.21, 0.63, 0.29], [0.79, 3.82, 4.84], [0.4, 6.77, 8.6]]}}, "density": {"method": "The volume that VASP's r²SCAN+rVV10 gave after the learned potential's quench.", "known_error": "It was 4% from the measured density (root mean square) in 45 oxide glasses and dense films.", "g_per_cm3": 6.66}, "thermal_conductivity": {"method": "Calculated by the harmonic theory of Allen and Feldman, in r²SCAN+rVV10 without spin, by our plane-wave PAW DFT code. That relaxed the cell's atoms again at its volume, to 0.003 eV/Å, and found its force constants by perturbation theory, at 500 eV and Γ. They were interpolated to 4×4×4 wavevectors, with the long-ranged forces of the Born charges. A mode's diffusivity sums its couplings to the others by the heat flux, and we gave that sum's delta function a Gaussian's standard deviation of 1.2 meV, which is four spacings of the lower half of the modes. The modes have Bose–Einstein statistics, and the structure is frozen at every temperature. Anharmonicity, the long free paths of sound waves, any electrons' heat and a film's interfaces are left out.", "known_error": "It usually reads low, and it failed its check on films. For about 55 bulk oxide glasses at room temperature, it gave a median 0.8 of the measured value, and 0.65 to 1.1 for eight in ten. About a quarter of those were measured as diffusivities, which we multiplied by our own heat capacities. For 19 oxide and nitride films the median was 0.8 too, but that range was 0.5 to 1.6, and it predicted the changes between one laboratory's films no better than assuming none. In–Zn and In–Ga–Zn oxides read 0.45 to 0.75, and no oxide of Hf or Zr could be checked. Other temperatures are nearly unchecked, and the cold values can be much lower still, as Si₃N₄'s was at 100 K.", "cautions": ["Some of these results are doubtful; see the notes after them."], "at_300_k_w_per_m_k": 0.788, "along_x_y_and_z_at_300_k_w_per_m_k": [0.809, 0.773, 0.782], "by_temperature_w_per_m_k": {"100 K": 0.367, "150 K": 0.519, "200 K": 0.638, "250 K": 0.725, "300 K": 0.788, "400 K": 0.868, "500 K": 0.913, "600 K": 0.94}, "notes_on_the_results": {"cautions": ["In this cell, some interpolated modes away from Γ are imaginary, and are left out."]}}, "dielectric_response": {"method": "Perturbation theory in r²SCAN+rVV10 by our DFT code, on a shifted 2×2×2 mesh, with the ions' part from the harmonic modes at Γ. One soft mode can dominate that part in a cell.", "known_error": "These weren't themselves checked against measurements. In 356 oxide cells both constants were a median 2% above those of a method in VASP, whose static constant erred by about 25% against measured oxides. That one was 1.6 to 1.8 times too high for five of nine films with much La or Zr, and only 0.4 to 0.6 of the four highest measured constants, those of Nb₂O₅, SrTa₂O₆, LaLuO₃ and a bismuth borate.", "electronic_dielectric_constant": 3.79, "static_dielectric_constant": 22.8, "mean_born_charges_e": {"Al": 2.88, "Hf": 4.74, "La": 4.18, "O": -2.3}}, "run_times": ["r²SCAN+rVV10 relaxation, perturbation theory with a field and Allen–Feldman sums in our DFT code (97 atoms): 524 s on 16 vCPUs (AMD EPYC)."]}